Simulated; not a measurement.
{"formula": "Hf2ON2", "space_group": "P1", "property": "electric field gradients and quadrupole couplings", "method": {"name": "r²SCAN", "program": "dft", "known_error": "In our tests on 74 crystals, 83 quadrupole couplings of various elements lay typically 10% from the measured ones, and within 25% four times in five, though small ones can be far off."}, "notes": ["The gradients are for atoms at rest. Vzz is the tensor's principal value of largest size. A coupling is the size of eQVzz/h, for the isotope's tabulated quadrupole moment Q (Stone, IAEA, INDC(NDS)-0833, 2021). A site's number counts its element's sites in the structure's order.", "Spin–orbit coupling is left out, which can move the gradients at and beside Hf. In our tests it moved some heavy elements' by next to nothing, and Bi's in Bi₂Se₃ by over half.", "The remaining notes are on the crystal's structure and ground state.", "The gap in r²SCAN is typically 20 to 30% too narrow, by our tests."], "caution": "Some of these results are doubtful; see the notes after them.", "structure": {"cell": {"a": 5.414, "b": 5.459, "c": 10.171, "alpha": 75.58, "beta": 75.03, "gamma": 60.67}, "sites": [["Hf", "1a", 0, 0, 0], ["Hf", "1a", 0.0895, 0.1369, 0.678], ["Hf", "1a", 0.2599, 0.2512, 0.2506], ["Hf", "1a", 0.3688, 0.3516, 0.9294], ["Hf", "1a", 0.4919, 0.4934, 0.5001], ["Hf", "1a", 0.5839, 0.625, 0.1783], ["Hf", "1a", 0.7346, 0.7636, 0.7492], ["Hf", "1a", 0.8665, 0.8704, 0.427], ["O", "1a", 0.0385, 0.7448, 0.8456], ["O", "1a", 0.4872, 0.8029, 0.5932], ["O", "1a", 0.8531, 0.5584, 0.3395], ["O", "1a", 0.9818, 0.3102, 0.0909], ["N", "1a", 0.0926, 0.51, 0.5846], ["N", "1a", 0.2575, 0.8597, 0.3386], ["N", "1a", 0.2832, 0.6092, 0.0922], ["N", "1a", 0.3384, 0.0523, 0.8407], ["N", "1a", 0.5572, 0.2576, 0.3386], ["N", "1a", 0.5879, 0.0129, 0.0858], ["N", "1a", 0.7455, 0.3574, 0.8334], ["N", "1a", 0.7926, 0.1026, 0.5895]], "relaxed_in": "r²SCAN", "starting_structure": "a calculated one from the Materials Project"}, "values": {"sites": {"Hf1": {"Vzz_1e21_V_per_m2": 20.5, "asymmetry": 0.25, "isotope": "177Hf", "quadrupole_coupling_size_MHz": 1672, "highest_NQR_line_MHz": 356}, "Hf2": {"Vzz_1e21_V_per_m2": 16.3, "asymmetry": 0.54, "isotope": "177Hf", "quadrupole_coupling_size_MHz": 1332, "highest_NQR_line_MHz": 277}, "Hf3": {"Vzz_1e21_V_per_m2": -18.4, "asymmetry": 0.7, "isotope": "177Hf", "quadrupole_coupling_size_MHz": 1496, "highest_NQR_line_MHz": 304}, "Hf4": {"Vzz_1e21_V_per_m2": 11.3, "asymmetry": 0.52, "isotope": "177Hf", "quadrupole_coupling_size_MHz": 917, "highest_NQR_line_MHz": 191}, "Hf5": {"Vzz_1e21_V_per_m2": -14.5, "asymmetry": 0.96, "isotope": "177Hf", "quadrupole_coupling_size_MHz": 1178, "highest_NQR_line_MHz": 228}, "Hf6": {"Vzz_1e21_V_per_m2": -15.0, "asymmetry": 0.91, "isotope": "177Hf", "quadrupole_coupling_size_MHz": 1223, "highest_NQR_line_MHz": 239}, "Hf7": {"Vzz_1e21_V_per_m2": 16.4, "asymmetry": 0.62, "isotope": "177Hf", "quadrupole_coupling_size_MHz": 1334, "highest_NQR_line_MHz": 274}, "Hf8": {"Vzz_1e21_V_per_m2": -18.2, "asymmetry": 0.95, "isotope": "177Hf", "quadrupole_coupling_size_MHz": 1485, "highest_NQR_line_MHz": 287}, "O1": {"Vzz_1e21_V_per_m2": -2.22, "asymmetry": 0.41, "isotope": "17O", "quadrupole_coupling_size_MHz": 1.37, "highest_NQR_line_MHz": 0.4}, "O2": {"Vzz_1e21_V_per_m2": -2.4, "asymmetry": 0.59, "isotope": "17O", "quadrupole_coupling_size_MHz": 1.49, "highest_NQR_line_MHz": 0.421}, "O3": {"Vzz_1e21_V_per_m2": -2.58, "asymmetry": 0.4, "isotope": "17O", "quadrupole_coupling_size_MHz": 1.6, "highest_NQR_line_MHz": 0.465}, "O4": {"Vzz_1e21_V_per_m2": -2.1, "asymmetry": 0.39, "isotope": "17O", "quadrupole_coupling_size_MHz": 1.3, "highest_NQR_line_MHz": 0.379}, "N1": {"Vzz_1e21_V_per_m2": -1.36, "asymmetry": 0.48, "Vzz_axis": "at 21° to its shortest bond (to Hf)", "isotope": "14N", "quadrupole_coupling_size_MHz": 0.674, "highest_NQR_line_MHz": 0.586}, "N2": {"Vzz_1e21_V_per_m2": -1.08, "asymmetry": 0.67, "Vzz_axis": "at 36° to its shortest bond (to Hf)", "isotope": "14N", "quadrupole_coupling_size_MHz": 0.533, "highest_NQR_line_MHz": 0.49}, "N3": {"Vzz_1e21_V_per_m2": -0.93, "asymmetry": 0.76, "Vzz_axis": "at 37° to its shortest bond (to Hf)", "isotope": "14N", "quadrupole_coupling_size_MHz": 0.458, "highest_NQR_line_MHz": 0.431}, "N4": {"Vzz_1e21_V_per_m2": -0.89, "asymmetry": 0.81, "Vzz_axis": "at 34° to its shortest bond (to Hf)", "isotope": "14N", "quadrupole_coupling_size_MHz": 0.44, "highest_NQR_line_MHz": 0.419}, "N5": {"Vzz_1e21_V_per_m2": -1.12, "asymmetry": 0.64, "Vzz_axis": "at 31° to its shortest bond (to Hf)", "isotope": "14N", "quadrupole_coupling_size_MHz": 0.556, "highest_NQR_line_MHz": 0.506}, "N6": {"Vzz_1e21_V_per_m2": -0.91, "asymmetry": 0.97, "Vzz_axis": "at 24° to its shortest bond (to Hf)", "isotope": "14N", "quadrupole_coupling_size_MHz": 0.45, "highest_NQR_line_MHz": 0.447}, "N7": {"Vzz_1e21_V_per_m2": -1.59, "asymmetry": 0.99, "isotope": "14N", "quadrupole_coupling_size_MHz": 0.785, "highest_NQR_line_MHz": 0.783}, "N8": {"Vzz_1e21_V_per_m2": -0.87, "asymmetry": 0.5, "Vzz_axis": "at 40° to its shortest bond (to Hf)", "isotope": "14N", "quadrupole_coupling_size_MHz": 0.432, "highest_NQR_line_MHz": 0.378}}}, "ground_state": {"method": "r²SCAN", "program": "dft", "energy_above_hull_meV_per_atom": 71, "magnetic_order": "none"}, "notes_on_the_results": {"notes": ["By Löwdin's projections, N1's p orbital along the axis of Vzz holds 1.45 electrons, and the two across it 1.43 each on average; N5's p orbital along the axis of Vzz holds 1.46 electrons, and the two across it 1.43 each on average; N7's p orbital along the axis of Vzz holds 1.46 electrons, and the two across it 1.43 each on average. These counts move charge from anions to cations, so they compare only between sites with like neighbours, and to about 0.03 electron. In our tests an imbalance of under 0.2 electron followed the gradient poorly.", "Where the asymmetry is near 1, Vzz's sign and axis say little.", "The remaining notes are on the crystal's structure and ground state.", "The crystal lies 71 meV per atom above another structure of this formula, one from the Materials Project in space group P1 too but with its atoms arranged differently."]}, "run_times": {"this_property": ["r²SCAN single point with electric field gradients (20 atoms, 168 k-points): 41 s on 16 vCPUs (Intel Xeon).", "r²SCAN single point (20 atoms, 168 k-points): 68 s on 16 vCPUs (Intel Xeon).", "Together these used 29 vCPU-minutes."]}}